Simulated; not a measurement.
{"material": "amorphous Lu₄₀Hf₃₇Al₂₃ oxide", "family": "amorphous high-κ oxides", "design": {"base": "Al", "second": "Hf", "second_percent": 37, "third": "Lu", "third_percent": 40, "fourth": null, "fourth_percent": 0, "nitrogen": 0}, "nominal_atomic_percent": {"Al": 8.57, "Hf": 13.78, "Lu": 14.9, "O": 62.76}, "method": "One cell of this glass, which learned potentials quenched from the melt and DFT then relaxed. One cell's values scatter about the glass's. Springs kept the hot anions from pairing. So fast a quench leaves more disorder than a real glass has, and the composition may really crystallise or unmix. VASP then calculated the cells in r²SCAN+rVV10 at one k-point, without spin. A cell counts as relaxed if no force is over 0.15 eV/Å. A learned potential proposes how the ions follow a strain or a field, and directions in which it slides are pinned. That can leave one cell's modulus a fifth too high. The moduli are Voigt's averages, an upper bound. Neighbours are counted within 1.32 times the cation's usual distance to its three nearest anions, and their means are over the cations. The mean bond length averages each kind of bond's median. The formation energy is from the elements' crystals and molecules, whose runs had their own cutoff and k-meshes, with no correction. The electrons' responses are plain r²SCAN's. The spectrum is of independent electrons on a finer mesh, with the empty bands raised by HSE06's shift. Tauc's line is fitted where α is 30,000 to 200,000 per cm, and no gap is given where it ends well below the cells' lowest transitions. The index is at 633 nm, from ε∞ in a finite field, with that spectrum's dispersion.", "check_against_measurements": {"summary": "Against measurements on dense films and bulk glasses of oxides and oxynitrides, this method's mean error, and its root-mean-square error in a change, were: density 1% low and 5% (45 cases); Young's modulus 18% low and 21% (29 cases); index 1% high and 3% (34 cases); dielectric constant κ 3% low and 37% (76 cases); Tauc gap 13% low and 23% (31 cases, and 1 with no value). Over amorphous materials of all sorts, they were 1% high and 2% for 50 bond lengths, and 1% high and 13% for 53 coordination numbers. No formation energy or thermal conductivity was compared.", "properties": {"density": {"bar": "met", "least_change_taken_as_resolved": "12%"}, "Young's modulus": {"bar": "missed, with an error in a change of 21% (23% among films), against a bar of 11% and 64% for predicting no change", "least_change_taken_as_resolved": "26%"}, "refractive index": {"bar": "missed, with an error in a change of 4.1% among films, against a bar of 3.5% and 19% for predicting no change", "least_change_taken_as_resolved": "7%"}, "dielectric constant κ": {"bar": "missed, with an error in a change of 37% (45% among films), against a bar of 15% and 90% for predicting no change", "least_change_taken_as_resolved": "57%"}, "Tauc gap": {"bar": "missed, with an error in a change of 23%, against a bar of 9% and 39% for predicting no change", "least_change_taken_as_resolved": "26%"}, "mean bond length": {"bar": "missed, with an error in a change of 2.7% among films, against a bar of 2% and 22% for predicting no change", "least_change_taken_as_resolved": "4%"}, "mean coordination number": {"bar": "missed, with an error in a change of 13% (15% among films), against a bar of 10% and 69% for predicting no change", "least_change_taken_as_resolved": "17%"}}}, "atoms_in_the_cell": {"Al": 9, "Hf": 14, "Lu": 15, "O": 64}, "density_g_per_cm3": 8.396, "youngs_modulus_gpa": 146.416, "mean_coordination": 5.895, "mean_bond_length_angstrom": 2.113, "formation_energy_ev_per_atom": -3.646, "bulk_modulus_gpa": 117.128, "shear_modulus_gpa": 56.677, "failures": [], "structure_from_the_learned_potential": {"cubic_cell_side_angstrom": 10.91, "positions_angstrom": {"Al": [[6.585, 7.405, 3.748], [5.53, 2.645, 4.885], [4.622, 5.741, 10.46], [0.188, 2.738, 10.505], [7.911, 4.714, 10.457], [8.951, 7.719, 9.923], [4.123, 2.565, 1.771], [0.181, 9.199, 10.867], [2.375, 4.701, 1.735]], "Hf": [[9.923, 1.913, 5.242], [4.173, 6.137, 4.797], [9.894, 3.472, 2.47], [0.051, 9.716, 3.28], [8.731, 2.321, 8.19], [2.945, 6.035, 7.76], [7.554, 10.545, 5.225], [10.395, 8.227, 6.541], [2.252, 1.779, 4.209], [2.685, 8.996, 6.056], [3.031, 2.694, 9.569], [3.369, 7.553, 2.028], [1.176, 0.579, 7.868], [4.755, 10.258, 3.708]], "Lu": [[6.262, 7.502, 7.442], [0.746, 6.565, 4.151], [4.469, 0.934, 7.039], [8.943, 0.287, 0.411], [5.87, 1.179, 10.642], [6.249, 4.683, 2.032], [2.542, 10.739, 1.35], [5.748, 4.254, 8.025], [8.245, 10.172, 8.227], [3.463, 8.96, 9.316], [6.17, 8.86, 0.364], [0.894, 5.984, 10.199], [9.256, 6.645, 1.799], [9.851, 5.313, 7.784], [7.591, 4.78, 5.277]], "O": [[7.501, 5.633, 7.241], [6.301, 5.303, 10.855], [7.461, 3.562, 9.205], [8.375, 1.042, 6.45], [8.66, 9.101, 6.278], [4.406, 7.445, 0.195], [0.314, 2.705, 3.862], [0.893, 8.7, 4.932], [3.422, 10.698, 5.188], [10.279, 6.34, 5.809], [4.943, 2.21, 8.849], [7.782, 0.944, 9.493], [2.628, 2.03, 7.758], [6.06, 0.902, 4.509], [7.764, 6.14, 3.368], [10.854, 5.2, 2.571], [4.085, 4.501, 1.087], [2.288, 7.212, 9.237], [3.08, 10.415, 7.745], [3.844, 8.317, 4.315], [7.992, 7.809, 0.631], [1.262, 1.553, 9.805], [1.095, 5.212, 8.123], [2.144, 6.302, 0.971], [4.348, 9.493, 1.858], [3.623, 1.619, 0.313], [6.32, 10.207, 6.833], [10.115, 0.787, 8.228], [5.87, 2.599, 1.509], [7.043, 10.728, 1.007], [3.874, 2.331, 5.354], [9.103, 5.847, 9.896], [3.895, 1.021, 2.847], [10.575, 10.174, 1.351], [1.793, 9.755, 10.453], [10.118, 7.891, 3.236], [3.583, 4.614, 9.341], [6.463, 3.096, 6.332], [2.343, 6.718, 5.837], [5.097, 6.317, 8.743], [6.075, 6.832, 5.329], [9.976, 7.507, 8.309], [10.07, 2.149, 0.919], [5.097, 10.176, 9.972], [1.365, 3.916, 0.225], [0.91, 9.472, 7.289], [2.739, 5.844, 3.313], [10.076, 3.399, 9.254], [9.581, 9.609, 9.94], [8.433, 4.44, 1.261], [0.858, 1.261, 5.908], [3.99, 8.014, 7.265], [6.62, 9.193, 3.854], [10.6, 7.536, 0.139], [2.648, 3.162, 2.682], [4.28, 5.057, 6.484], [1.426, 0.32, 3.138], [5.228, 6.728, 2.795], [8.638, 3.143, 3.977], [5.635, 4.233, 4.087], [7.403, 8.373, 9.06], [9.414, 3.465, 6.561], [1.788, 8.775, 2.271], [9.48, 0.072, 4.205]]}}, "structure_relaxed_by_dft": {"cubic_cell_side_angstrom": 10.812, "positions_angstrom": {"Al": [[6.578, 7.353, 3.676], [5.492, 2.653, 4.872], [4.548, 5.715, 10.382], [0.165, 2.671, 10.416], [7.845, 4.665, 10.386], [8.884, 7.662, 9.852], [4.071, 2.591, 1.783], [0.225, 9.12, 10.729], [2.301, 4.672, 1.745]], "Hf": [[9.829, 1.874, 5.219], [4.181, 6.08, 4.745], [9.826, 3.408, 2.467], [0.045, 9.614, 3.236], [8.598, 2.282, 8.113], [2.9, 5.971, 7.655], [7.488, 10.431, 5.133], [10.279, 8.096, 6.45], [2.238, 1.761, 4.226], [2.643, 8.934, 5.972], [2.962, 2.692, 9.501], [3.336, 7.512, 2.005], [1.159, 0.528, 7.832], [4.705, 10.183, 3.642]], "Lu": [[6.205, 7.522, 7.342], [0.761, 6.479, 4.097], [4.475, 0.92, 6.99], [8.844, 0.256, 0.444], [5.806, 1.21, 10.571], [6.203, 4.671, 2.031], [2.454, 10.712, 1.304], [5.695, 4.268, 7.994], [8.17, 10.062, 8.142], [3.485, 8.835, 9.205], [6.121, 8.789, 0.345], [0.871, 5.898, 10.092], [9.221, 6.537, 1.75], [9.748, 5.223, 7.725], [7.593, 4.771, 5.252]], "O": [[7.447, 5.605, 7.238], [6.246, 5.297, 10.74], [7.374, 3.494, 9.188], [8.262, 0.998, 6.406], [8.554, 8.964, 6.184], [4.346, 7.42, 0.174], [0.32, 2.71, 3.886], [0.869, 8.613, 4.876], [3.37, 10.637, 5.115], [10.135, 6.202, 5.716], [4.889, 2.232, 8.783], [7.7, 0.911, 9.436], [2.576, 1.996, 7.704], [5.989, 0.905, 4.509], [7.732, 6.062, 3.327], [0.08, 5.099, 2.441], [4.039, 4.463, 1.088], [2.194, 7.171, 9.08], [3.046, 10.293, 7.64], [3.813, 8.254, 4.237], [7.961, 7.788, 0.676], [1.238, 1.463, 9.776], [1.089, 5.091, 8.014], [2.155, 6.247, 0.915], [4.271, 9.451, 1.794], [3.592, 1.631, 0.323], [6.24, 10.018, 6.758], [9.996, 0.772, 8.152], [5.827, 2.59, 1.554], [6.941, 10.652, 1.078], [3.846, 2.348, 5.352], [9.07, 5.787, 9.875], [3.849, 1.05, 2.835], [10.582, 10.131, 1.299], [1.819, 9.668, 10.299], [9.988, 7.803, 3.217], [3.543, 4.599, 9.259], [6.44, 3.072, 6.315], [2.298, 6.636, 5.751], [5.0, 6.348, 8.68], [6.076, 6.782, 5.255], [9.854, 7.429, 8.23], [9.974, 2.098, 0.942], [5.093, 10.121, 9.82], [1.386, 3.828, 0.177], [0.868, 9.35, 7.219], [2.745, 5.796, 3.268], [9.967, 3.349, 9.177], [9.514, 9.512, 9.841], [8.368, 4.381, 1.273], [0.839, 1.196, 5.872], [3.972, 7.926, 7.105], [6.572, 9.124, 3.763], [10.537, 7.481, 0.149], [2.588, 3.148, 2.681], [4.276, 5.016, 6.429], [1.39, 0.327, 3.141], [5.225, 6.698, 2.721], [8.546, 3.096, 3.946], [5.552, 4.246, 4.085], [7.32, 8.289, 9.044], [9.306, 3.428, 6.5], [1.73, 8.673, 2.264], [9.356, 0.073, 4.141]]}}, "run_times": ["melt and quench on the learned potential PET-MAD-S 1.6 (with VASP's single points, to correct its pressure), 6 runs (102 atoms): 10,967 to 13,220 s each on 4 vCPUs (AMD EPYC).", "r²SCAN+rVV10 relaxation in VASP, 6 runs (102 atoms): 1,483 to 3,365 s each on 16 vCPUs (AMD EPYC, Intel Xeon).", "r²SCAN response to a field in VASP, 4 runs (102 atoms): 1,562 to 7,819 s each on 16 vCPUs (AMD EPYC, Intel Xeon).", "r²SCAN+rVV10 force constants in VASP, 4 runs (102 atoms): 890 to 2,291 s each on 16 vCPUs (AMD EPYC, Intel Xeon).", "r²SCAN+rVV10 elastic constants in VASP, 6 runs (102 atoms): 1,748 to 3,504 s each on 16 vCPUs (AMD EPYC, Intel Xeon).", "HSE06 levels in VASP, 4 runs (102 atoms): 334 to 1,114 s each on 16 vCPUs (AMD EPYC, Intel Xeon).", "r²SCAN optical spectrum in VASP, 4 runs (102 atoms): 1,200 to 2,764 s each on 16 vCPUs (AMD EPYC, Intel Xeon)."]}